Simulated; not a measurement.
{"material": "Pbcn W₂C(010) on P-6m2 WC(11-20)", "family": "joints between two conductors", "design": {"substrate": "WC", "film": "W2C", "fit": 1}, "method": "One abrupt interface between two stoichiometric slabs in vacuum, at 0 K, with the film strained to the substrate. Indices are on the axes of each space group's standard setting. Each crystal was relaxed beforehand in r²SCAN+rVV10 in VASP. The learned potential PET-MAD ranked its faces and endings, and with D3 chose the arrangement, and but for magnetic metals and some other magnets set the film's thinning and inner displacements and each slab's far face, which DFT holds as they are. r²SCAN+rVV10 in our DFT code (PAW, 480 eV, dipole correction) relaxed up to 6 Å on each side of the interface, and the same atoms of each slab alone, for up to three pairs of endings. The values are those of the pair with the highest work of separation less the cost of its two cuts, which is the potential's less what the bare slabs gain in DFT.", "check_against_measurements": {"summary": "The works were compared with published values for 30 pairs. The 6 pairs of solid elements, whose values rest on estimated surface energies, were 0.27 J/m² off (root mean square), but the 24 of a metal on a carbide, nitride or boride, mostly measured as liquid drops and then raised by 28% (the median by which the solid metals' calculated surface energies exceed their liquids' measured surface tensions), were 1.3 J/m² too high on average, and their differences hardly beat predicting none (1.15 against 1.26 J/m²). The work functions of 41 faces, nearly all of elements, were 0.31 eV off, and 0.11 eV too low on average. Works between other compounds, and the distance, are unchecked. About a fifth of the library was added after this comparison: most of its magnets, ordered alloys and semimetals, every crystal of over 24 atoms, and those with Pr, Nd or a noble gas.", "properties": {"work of separation": {"bar": "missed, with an error in a change of 1.18 J/m², against a bar of 0.45 and 1.44 for predicting no change", "least_change_taken_as_resolved": "1.45 J/m²"}, "contact potential": {"bar": "missed, with an error in a change of 0.41 eV, against a bar of 0.30 and 0.82 for predicting no change", "least_change_taken_as_resolved": "0.45 eV"}}}, "warnings": ["Nothing tests how far the two crystals would react in time, or whether this interface could be grown. Other faces, endings or oxygen contents can give very different values."], "substrate": {"formula": "WC", "space_group": "P-6m2", "lattice_lengths_A": [2.905, 2.905, 2.833], "face": "(11-20)", "cells_in_the_ending": 1, "outer_planes_before_relaxing": "WC, WC at 1.5 Å, WC at 2.9 Å", "on_the_relaxed_bare_face": "each element's outermost atom lies at a depth of 0.0 Å for W and 0.1 Å for C", "bare_work_function_eV": 4.81}, "film": {"formula": "W2C", "space_group": "Pbcn", "lattice_lengths_A": [4.705, 6.063, 5.194], "face": "(010)", "cells_in_the_ending": 1, "outer_planes_before_relaxing": "W₂C, W₂C at 1.6 Å", "on_the_relaxed_bare_face": "each element's outermost atom lies at a depth of 0.0 Å for C and 0.3 Å for W", "note": "The lattice lengths are the unstrained crystal's, and the bare levels the strained film's.", "bare_work_function_eV": 4.75}, "fit": "3 cells of W₂C(010) on 5 of WC(11-20), with [001] along [1-100], in 71.3 Å² and 152 atoms; the film is strained by +0.4% and −3.1% in the plane and +1.2% along its normal", "values": {"work_of_separation_J_per_m2": 5.82, "shortest_distance_across_A": 2.07, "contact_potential_eV": -0.06}, "standard_errors": {"work_of_separation_J_per_m2": 0.18, "contact_potential_eV": 0.14, "shortest_distance_across_A": 0.03}, "definitions": {"work_of_separation_J_per_m2": "The energy to part the interface into two relaxed slabs, with the film still strained.", "shortest_distance_across_A": "The shortest distance between an atom of the substrate and one of the film.", "contact_potential_eV": "The film's work function less the substrate's, on the bare faces that join.", "standard_errors": "Rough allowances for tied endings, a field in a slab, charge in r²SCAN's bands or a semimetal's gap on the k-mesh. They aren't statistical, and leave out the method's own error."}, "search": ["the learned potential PET-MAD, with D3's dispersion, relaxed 32 placings of 2 pairs of endings, and has a work of separation of 5.96 J/m² for this one", "WC ends, before relaxing and in one cell of its face, in WC, WC at 1.5 Å, WC at 2.9 Å", "W₂C ends, before relaxing and in one cell of its face, in W₂C, W₂C at 1.6 Å"], "other_endings": ["in the same DFT with W₂C ending in W₂C, W₂C at 1.5 Å, which ranks 0.40 J/m² behind: contact potential −0.33 eV and work of separation 5.46 J/m², with a bare work function of 4.48 eV for W₂C and C–W nearest across (its joined cell's furthest atom, of W, moved 0.32 Å)", "another pair of endings ties with the first, in this ranking or in the potential's alone, so its values could have come first"], "bonding": "shortest distance across 2.07 Å (C–W, the film's atom first); contacts within 1.17 times their covalent radii and 0.7 Å of both atoms' shortest: C–W 7.0 per nm² at 2.07–2.55 Å, W–C 12.6 per nm² at 2.07–2.63 Å, W–W 5.6 per nm² at 2.51–2.85 Å", "structure": {"cell_A": [[0.0, 5.031, 0.0], [-14.164, 0.0, 0.0], [0.0, 0.0, 35.84]], "symbols": "W C W C W C W C W C W C W C W C W C W C W C W C W C W C W C W C W C W C W C W C W C W C W C W C W C W C W C W C W C W C W C W C W C W C W C W C W C W C W C W C C W W W W C C W W W W C C W W W W C C W W W W C C W W W W C C W W W W C C W W W W C C W W W W C C W W W W C C W W W W C C W W W W C C W W W W C", "substrate_atoms": 80, "positions_from_the_learned_potential_A": [[-11.33, 2.42, 6.58], [-9.91, 0.96, 6.62], [-11.33, 0.01, 7.88], [-9.92, 3.36, 7.91], [-11.33, 2.53, 9.38], [-9.92, 0.84, 9.38], [-11.33, 5.03, 10.83], [-9.92, 3.35, 10.83], [-11.33, 2.51, 12.3], [-9.92, 0.83, 12.28], [-11.34, 5.02, 13.73], [-9.91, 3.35, 13.73], [-11.35, 2.51, 15.23], [-9.93, 0.85, 15.14], [-11.35, 0.0, 16.59], [-9.94, 3.41, 16.49], [-8.5, 2.42, 6.58], [-7.08, 0.96, 6.62], [-8.5, 0.01, 7.88], [-7.08, 3.36, 7.91], [-8.5, 2.53, 9.38], [-7.08, 0.84, 9.38], [-8.5, 5.03, 10.83], [-7.08, 3.35, 10.83], [-8.49, 2.51, 12.3], [-7.08, 0.83, 12.29], [-8.49, 5.02, 13.73], [-7.08, 3.34, 13.77], [-8.49, 2.5, 15.23], [-7.07, 0.79, 15.26], [-8.57, 5.0, 16.56], [-7.03, 3.34, 16.71], [-5.67, 2.42, 6.58], [-4.25, 0.96, 6.62], [-5.66, 0.01, 7.88], [-4.25, 3.36, 7.91], [-5.67, 2.53, 9.38], [-4.25, 0.84, 9.38], [-5.66, 5.03, 10.83], [-4.25, 3.35, 10.83], [-5.67, 2.51, 12.3], [-4.26, 0.84, 12.28], [-5.67, 5.03, 13.76], [-4.26, 3.36, 13.74], [-5.66, 2.51, 15.27], [-4.27, 0.86, 15.16], [-5.58, 4.97, 16.72], [-4.19, 3.35, 16.62], [-2.83, 2.42, 6.58], [-1.42, 0.96, 6.62], [-2.83, 0.01, 7.88], [-1.42, 3.36, 7.91], [-2.83, 2.53, 9.38], [-1.42, 0.84, 9.38], [-2.83, 5.03, 10.83], [-1.42, 3.35, 10.83], [-2.83, 2.52, 12.29], [-1.42, 0.84, 12.27], [-2.84, 0.01, 13.7], [-1.41, 3.36, 13.73], [-2.82, 2.54, 15.18], [-1.39, 0.87, 15.14], [-2.8, 0.06, 16.46], [-1.45, 3.37, 16.68], [-0.0, 2.42, 6.58], [-12.75, 0.96, 6.62], [-14.16, 0.01, 7.88], [-12.75, 3.36, 7.91], [-14.16, 2.53, 9.38], [-12.75, 0.84, 9.38], [-14.16, 5.03, 10.83], [-12.75, 3.35, 10.83], [-14.16, 2.51, 12.29], [-12.75, 0.83, 12.29], [-14.16, 5.03, 13.73], [-12.76, 3.34, 13.75], [-0.01, 2.51, 15.23], [-12.77, 0.82, 15.21], [-0.03, 4.98, 16.66], [-12.8, 3.32, 16.66], [-13.26, 3.03, 29.26], [-12.25, 1.37, 28.96], [-0.12, 4.7, 28.97], [-12.11, 3.87, 27.58], [-0.25, 2.19, 27.58], [-10.9, 0.52, 27.59], [-10.9, 3.04, 26.07], [-0.25, 4.72, 26.05], [-12.11, 1.35, 26.05], [-0.32, 2.2, 24.53], [-12.05, 3.87, 24.53], [-13.26, 0.52, 24.49], [-13.31, 3.03, 23.01], [-12.08, 1.36, 22.98], [-0.32, 4.73, 22.94], [-12.11, 3.86, 21.52], [-0.27, 2.22, 21.38], [-10.92, 0.53, 21.47], [-10.83, 3.0, 19.93], [-0.3, 4.79, 19.81], [-12.11, 1.33, 19.92], [-0.23, 2.34, 18.2], [-12.26, 3.81, 18.68], [-13.07, 0.69, 18.21], [-3.82, 3.03, 29.26], [-2.81, 1.37, 28.96], [-4.84, 4.7, 28.97], [-2.67, 3.87, 27.58], [-4.97, 2.19, 27.58], [-1.46, 0.52, 27.59], [-1.46, 3.04, 26.07], [-4.97, 4.72, 26.05], [-2.67, 1.35, 26.05], [-5.04, 2.2, 24.53], [-2.6, 3.87, 24.53], [-3.82, 0.52, 24.49], [-3.79, 3.03, 23.0], [-2.6, 1.34, 22.94], [-5.0, 4.71, 22.98], [-2.64, 3.84, 21.41], [-4.94, 2.21, 21.44], [-1.48, 0.53, 21.36], [-1.44, 2.99, 19.83], [-5.04, 4.8, 19.82], [-2.74, 1.26, 19.77], [-5.19, 2.35, 18.26], [-2.86, 3.66, 18.5], [-3.99, 0.56, 18.15], [-8.54, 3.03, 29.26], [-7.53, 1.37, 28.96], [-9.56, 4.7, 28.97], [-7.39, 3.87, 27.58], [-9.69, 2.19, 27.58], [-6.18, 0.52, 27.59], [-6.18, 3.04, 26.07], [-9.69, 4.72, 26.05], [-7.39, 1.35, 26.05], [-9.76, 2.2, 24.53], [-7.32, 3.87, 24.53], [-8.54, 0.52, 24.49], [-8.55, 3.04, 23.04], [-7.31, 1.36, 23.01], [-9.77, 4.72, 22.99], [-7.39, 3.89, 21.55], [-9.71, 2.21, 21.5], [-6.14, 0.53, 21.47], [-6.14, 3.03, 20.0], [-9.76, 4.76, 19.93], [-7.46, 1.42, 20.1], [-9.65, 2.34, 18.23], [-7.44, 3.96, 18.71], [-8.48, 0.72, 18.48]], "relaxed_positions_A": [[-11.33, 2.42, 6.58], [-9.91, 0.96, 6.62], [-11.33, 0.01, 7.88], [-9.92, 3.36, 7.91], [-11.33, 2.53, 9.38], [-9.92, 0.84, 9.38], [-11.33, 5.03, 10.83], [-9.92, 3.35, 10.83], [-11.33, 2.52, 12.29], [-9.92, 0.84, 12.27], [-11.34, 5.03, 13.72], [-9.91, 3.35, 13.74], [-11.33, 2.52, 15.23], [-9.93, 0.86, 15.12], [-11.35, 0.03, 16.6], [-9.93, 3.44, 16.53], [-8.5, 2.42, 6.58], [-7.08, 0.96, 6.62], [-8.5, 0.01, 7.88], [-7.08, 3.36, 7.91], [-8.5, 2.53, 9.38], [-7.08, 0.84, 9.38], [-8.5, 5.03, 10.83], [-7.08, 3.35, 10.83], [-8.5, 2.52, 12.29], [-7.08, 0.84, 12.28], [-8.5, 5.03, 13.7], [-7.08, 3.34, 13.76], [-8.49, 2.52, 15.22], [-7.06, 0.81, 15.23], [-8.54, 5.02, 16.52], [-7.02, 3.36, 16.69], [-5.67, 2.42, 6.58], [-4.25, 0.96, 6.62], [-5.66, 0.01, 7.88], [-4.25, 3.36, 7.91], [-5.67, 2.53, 9.38], [-4.25, 0.84, 9.38], [-5.66, 5.03, 10.83], [-4.25, 3.35, 10.83], [-5.67, 2.52, 12.29], [-4.26, 0.85, 12.27], [-5.67, 5.03, 13.74], [-4.26, 3.36, 13.73], [-5.66, 2.51, 15.24], [-4.26, 0.87, 15.15], [-5.6, 4.97, 16.69], [-4.21, 3.39, 16.61], [-2.83, 2.42, 6.58], [-1.42, 0.96, 6.62], [-2.83, 0.01, 7.88], [-1.42, 3.36, 7.91], [-2.83, 2.53, 9.38], [-1.42, 0.84, 9.38], [-2.83, 5.03, 10.83], [-1.42, 3.35, 10.83], [-2.83, 2.52, 12.28], [-1.41, 0.85, 12.27], [-2.83, 0.01, 13.69], [-1.41, 3.37, 13.73], [-2.83, 2.56, 15.17], [-1.4, 0.88, 15.13], [-2.8, 0.1, 16.48], [-1.48, 3.39, 16.71], [-0.0, 2.42, 6.58], [-12.75, 0.96, 6.62], [-14.16, 0.01, 7.88], [-12.75, 3.36, 7.91], [-14.16, 2.53, 9.38], [-12.75, 0.84, 9.38], [-14.16, 5.03, 10.83], [-12.75, 3.35, 10.83], [-14.16, 2.52, 12.29], [-12.75, 0.84, 12.28], [-14.16, 5.03, 13.72], [-12.75, 3.34, 13.76], [-0.02, 2.51, 15.22], [-12.76, 0.81, 15.21], [-0.04, 4.99, 16.62], [-12.83, 3.32, 16.66], [-13.32, 3.0, 29.26], [-12.3, 1.34, 28.97], [-0.17, 4.67, 28.97], [-12.17, 3.84, 27.59], [-0.3, 2.16, 27.59], [-10.96, 0.49, 27.59], [-10.96, 3.01, 26.08], [-0.3, 4.69, 26.06], [-12.17, 1.32, 26.05], [-0.37, 2.17, 24.53], [-12.1, 3.84, 24.53], [-13.32, 0.49, 24.49], [-13.36, 3.01, 23.02], [-12.13, 1.35, 23.0], [-0.37, 4.7, 22.98], [-12.18, 3.84, 21.49], [-0.32, 2.18, 21.42], [-10.97, 0.5, 21.49], [-10.88, 2.96, 19.91], [-0.31, 4.74, 19.86], [-12.16, 1.33, 19.97], [-0.25, 2.31, 18.17], [-12.31, 3.79, 18.66], [-13.17, 0.65, 18.27], [-3.88, 3.0, 29.26], [-2.86, 1.34, 28.97], [-4.89, 4.67, 28.97], [-2.72, 3.84, 27.59], [-5.02, 2.16, 27.59], [-1.51, 0.49, 27.59], [-1.51, 3.01, 26.08], [-5.02, 4.69, 26.06], [-2.72, 1.32, 26.05], [-5.09, 2.17, 24.53], [-2.66, 3.84, 24.53], [-3.87, 0.49, 24.49], [-3.85, 3.01, 23.01], [-2.67, 1.31, 22.96], [-5.07, 4.66, 23.02], [-2.72, 3.83, 21.36], [-5.0, 2.16, 21.42], [-1.51, 0.48, 21.41], [-1.46, 2.96, 19.83], [-5.13, 4.77, 19.8], [-2.78, 1.25, 19.88], [-5.15, 2.3, 18.22], [-2.88, 3.63, 18.49], [-3.98, 0.52, 18.21], [-8.6, 3.0, 29.26], [-7.58, 1.34, 28.97], [-9.61, 4.67, 28.97], [-7.45, 3.84, 27.59], [-9.74, 2.16, 27.59], [-6.24, 0.49, 27.59], [-6.24, 3.01, 26.08], [-9.74, 4.69, 26.06], [-7.45, 1.32, 26.05], [-9.81, 2.17, 24.53], [-7.38, 3.84, 24.53], [-8.6, 0.49, 24.49], [-8.6, 3.0, 23.04], [-7.37, 1.34, 23.01], [-9.81, 4.68, 23.02], [-7.43, 3.86, 21.52], [-9.76, 2.17, 21.48], [-6.19, 0.49, 21.47], [-6.18, 2.96, 19.96], [-9.77, 4.66, 20.03], [-7.5, 1.37, 20.09], [-9.81, 2.17, 18.17], [-7.5, 3.91, 18.67], [-8.61, 0.59, 18.5]], "largest_force_eV_per_A": 0.08}, "run_times": ["structure search with the learned potential PET-MAD and D3 (152 atoms): 223 s on 16 vCPUs (AMD EPYC).", "r²SCAN+rVV10 relaxation of a slab in our DFT code, 5 runs (72 to 152 atoms): 74 to 1,378 s each on 16 vCPUs (AMD EPYC, Intel Xeon).", "r²SCAN+rVV10 single point of a slab in our DFT code, 5 runs (72 to 152 atoms): 32 to 204 s each on 16 vCPUs (AMD EPYC)."]}